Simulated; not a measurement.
{"step": "MoH(Cp)* → MoH* + (Cp)*", "abbreviations": {"Cp": "cyclopentadienyl, C5H5"}, "face": "Mo(321)", "about": "Part of a network of reactions for the thermal atomic layer deposition of Mo on itself. The slab was cut from the crystal at rev-vdW-DF2's lattice (a = 3.149 Å), and is 8.2 Å thick, with its lowest 45% of atoms held. It has narrow (110) terraces, between close-packed steps. In rev-vdW-DF2's tests of this slab with Cl, CO and an adatom, a finer k-mesh than the energies' moved an energy of adsorption by up to 0.02 eV (0.9%), a wider cell (where the site was the same) by 0.010 eV (0.5%), and more held layers by 0.007 eV (0.4%), where the percentages are of those energies' mean size.", "method": "Plane-wave PAW DFT in our DFT code. rev-vdW-DF2 made the structures and vibrations, from starts that learned potentials proposed, and r²SCAN+rVV10, optB88-vdW and RPBE are single points on those structures. optB88-vdW is close kin to rev-vdW-DF2, so their agreement shows little, and RPBE has no dispersion, so it binds large fragments too weakly. A star marks what is adsorbed. Each fragment is alone in its cell on a clean face, where a film that grows is crowded and rough. Energies are electronic, with no zero-point energy unless they say so. The slab is Mo66, with its lowest 30 atoms held, in a cell of 1.11 nm² by 25 Å, with a dipole correction. Its k-mesh is 2×2 shifted for structures and 3×3 for energies, which are extrapolated from a Gaussian smearing of 0.2 eV. Each energy had a search for lower electronic states. rev-vdW-DF2's also tested for a magnet, and the other methods have spin only where it found one. Wavenumbers are with the slab held still, so by the reduced mass the stretch of a bond to one of its atoms is too low, by up to about half where that atom is much the lighter. Reactants and products are each at their lowest found, and apart, from runs that aren't among those timed here. Atoms count as bonded within 1.22 times the sum of their covalent radii plus 0.1 Å, and hollows of different stacking aren't told apart.", "search": "The learned potential PET-MAD began 32 scans, and refined the lowest, which it also tried at 24 other places. Another learned potential climbed from 32 copies of the lowest tops. DFT tried 1 of the lowest paths, and a lower one may exist. Moves between sites and conformers are taken to be faster than the step. One calculator jumped between all these structures, which is the likely cause of any warning on its trajectory's energy.", "known_errors": ["Against 15 barriers of small molecules on Ru, Rh, Ir and NiAl, derived from measurements (three are those of functionals that match molecular beams, one of them RPBE), the mean absolute error was 0.41 eV (46% of the mean size) in rev-vdW-DF2, 0.50 (55%) in r²SCAN+rVV10, 0.35 (39%) in optB88-vdW and 0.16 (18%) in RPBE. On average rev-vdW-DF2 put the 7 from the gas 0.56 eV (77%) too low, the 5 splittings on the surface 0.29 eV (31%) too low and the 3 recombinations 0.28 eV (22%) too high. In rev-vdW-DF2, 29 differences between them of over 0.2 eV (0.87 on average) were 58% off, and 86% had the right sign. So rev-vdW-DF2 missed our pass mark (0.2 eV and 25%, with differences under 50% off and 85% right in sign). RPBE met it. Trends between faces are barely tested. No measured case had a halogen, a precursor or a large ligand, or was on Mo or a silicide.", "In all 26 whole reactions that were checked against tabulated enthalpies (of metal halides, carbonyls and RuO₄), all four methods put the way from the gaseous precursor to the film too far uphill, by a mean 1.6 to 1.9 eV a molecule (47% to 57% of the mean size). Their spread doesn't show this error, and how it's shared among the steps is unknown.", "A random 162 steps were searched again on PET-MAD alone, about three times as hard and from another seed. In rev-vdW-DF2 its top was over 0.1 eV lower (about 14% of a typical barrier) in 24, and that much higher in 11. Only 10 of the lower ones were converged saddles that lead to the products, and those were at most 0.5 eV lower.", "As a test of the program alone, VASP made r²SCAN+rVV10 single points on the same structures for 1099 steps of smaller fragments without spin. Its barriers differed from our DFT code's by a mean 0.004 eV (0.6% of their mean size), and by at most 0.03."], "outcome": "On the lowest proposed path DFT couldn't converge this step's saddle, so the barrier is only an estimate, which may be too high or too low. The top is no stationary point: DFT relaxed it with its reacting coordinates held where PET-MAD's path was highest, and with springs on any other bond within the adsorbate that was about to part. ", "reaction_energy_eV": {"rev-vdW-DF2": -0.14, "r²SCAN+rVV10": -0.15, "optB88-vdW": -0.32, "RPBE": -0.66, "range": "0.52 eV, 164% of their mean size (0.18 eV without RPBE)", "signs": "agree"}, "in_rev-vdW-DF2": {"apart": {"MoH(Cp)*": "Mo to 6 Mo; C to 1 Mo (×2); C to 3 Mo (×2); H to 1 Mo (×3)", "MoH*": "Mo to 6 Mo; H to 2 Mo", "(Cp)*": "C to 1 Mo (×4); C to 2 Mo"}, "at_the_top": {"bonds_to_the_slab_Å": {"Mo1–Mo(s)": [2.37, 2.56, 2.59, 3.12, 3.24, 3.26], "C2–Mo(s)": [2.32], "C6–Mo(s)": [2.27], "C8–Mo(s)": [2.32, 2.46, 2.55], "H9–Mo(s)": [2.09], "C10–Mo(s)": [2.33, 2.48, 2.51], "H11–Mo(s)": [2.07], "H12–Mo(s)": [1.98, 1.99]}, "own_bonds_Å": {"C2–C4": 1.41, "C4–C6": 1.41, "C6–C8": 1.48, "C8–H9": 1.14, "C2–C10": 1.48, "C8–C10": 1.53, "C10–H11": 1.14, "Mo1–H12": 2.04}, "bader_charge_e": -1.42, "bader_charges_e": {"Mo1": 0.12, "C2": -0.2, "C4": -0.04, "C6": -0.22, "C8": -0.36, "C10": -0.37}, "work_function_eV": {"clean": 4.45, "with_it": 4.05}, "d_band_centre_of_the_bonded_atoms_when_clean_eV": -0.19, "largest_move_of_a_slab_atom_Å": 0.18}}, "run_times": ["a search for a fragment's poses with the learned potential PET-MAD (78 atoms): 487 s on 16 vCPUs (AMD EPYC).", "a search for a step's saddles with the learned potential PET-MAD (78 atoms): 1,174 s on 16 vCPUs (AMD EPYC).", "rev-vdW-DF2 search for a saddle and its ends in our DFT code, with the learned potential PET-MAD choosing the steps (78 atoms): 7,482 s on 16 vCPUs (Intel Xeon).", "rev-vdW-DF2 relaxation of a slab in our DFT code (66 atoms): 29 s on 16 vCPUs (AMD EPYC).", "rev-vdW-DF2 single point on a slab in our DFT code, with a search for lower electronic states, 3 runs (66 to 78 atoms): 16 to 412 s each on 16 vCPUs (AMD EPYC).", "r²SCAN+rVV10 single point on a slab in our DFT code, with a search for lower electronic states, 2 runs (66 to 78 atoms): 117 to 223 s each on 16 vCPUs (AMD EPYC).", "optB88-vdW single point on a slab in our DFT code, with a search for lower electronic states, 2 runs (66 to 78 atoms): 36 to 46 s each on 16 vCPUs (AMD EPYC).", "RPBE single point on a slab in our DFT code, with a search for lower electronic states, 2 runs (66 to 78 atoms): 34 to 64 s each on 16 vCPUs (AMD EPYC, Intel Xeon).", "searches for saddles and their ends with a learned potential, and not DFT (78 atoms): 43 s on one shared H100.", "rev-vdW-DF2 force constants of an adsorbate by finite differences in our DFT code, 2 runs (78 atoms): 579 to 633 s each on 16 vCPUs (AMD EPYC)."]}